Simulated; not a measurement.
{"formula": "ScIn3F6", "space_group": "Fmmm", "property": "relaxed structure and formation energy", "method": {"name": "r²SCAN", "program": "dft", "known_error": "On oxides and halides in our tests, it missed measured formation enthalpies by 0.07 eV per atom and volumes by 1% on average. Its competing phases and elements may have used any of our builds. Put on one zero, their energies agreed within 0.13 meV per atom in nine of ten, but about one magnetic run in fifty ended in another state."}, "notes": ["A learned potential took the relaxation's first steps, and DFT finished it. No distortion of lower symmetry was looked for, except any that an order of spins or orbitals brings, so the crystal may be unstable against one.", "The hull is built from a list of measured and predicted phases of these elements, in the same method. Most of those were relaxed by a learned potential and then loosely by DFT, which in a few left the potential's cell as it was.", "In our tests the cohesive energies of 22 transition metals missed by 0.4 eV per atom on average, and a compound carries its elements' errors in proportion.", "A label such as In1 counts that element's sites, in the structure's order.", "The formation energy is relative to hcp Sc (ferromagnetic in r²SCAN, unlike the real metal; the moments lower that metal by about 40 meV per Sc atom), tetragonal In and F₂ molecules.", "Our list of phases has no other structure of this formula, so none was compared.", "The gap of a halide in r²SCAN is typically 25 to 35% too narrow, by our tests."], "values": {"formation_energy_eV_per_atom": -2.694, "energy_above_hull_meV_per_atom": 133, "cohesive_energy_eV_per_atom": 4.34, "band_gap_eV": 1.51, "gap_is_direct": false, "least_direct_gap_eV": 1.67, "density_g_per_cm3": 4.4, "volume_Å3_per_atom": 19.01, "magnetic_order": "none", "dimensions_of_bonding": 3, "is_polar": false, "nearest_neighbours_Å": {"Sc–F": 2.0, "In–F": 2.51}, "neighbours": {"Sc": "6 F (2 at 2.00 and 4 at 2.03 Å) [ScF₆ octahedron]", "In1": "6 F (2 at 2.51 and 4 at 2.77 Å)", "In2": "4 F at 2.66 Å [InF₄, with angles of 64, 120 and 160°]", "F1": "1 Sc at 2.00 Å and 1 In at 2.51 Å (Sc–F–In 180°)", "F2": "1 Sc at 2.03 Å and 3 In (2 at 2.66 and 1 at 2.77 Å)"}, "shortest_distances_of_other_pairs_Å": {"Sc–In": 3.82, "In–In": 3.82}, "lowest_mixture_of_other_formulas": [{"formula": "InF2", "space_group": "C2/c", "share_of_atoms": 0.45, "formation_energy_eV_per_atom": -2.498, "structure_is_from": "Alexandria"}, {"formula": "ScF3", "space_group": "Pm-3m", "share_of_atoms": 0.4, "formation_energy_eV_per_atom": -4.256, "structure_is_from": "the Materials Project"}, {"formula": "In", "share_of_atoms": 0.15}], "energy_above_that_mixture_meV_per_atom": 133}, "structure": {"cell": {"a": 7.647, "b": 9.018, "c": 11.025}, "sites": [["Sc", "4a", 0, 0, 0], ["In", "4b", 0, 0, 0.5], ["In", "8f", 0.25, 0.25, 0.25], ["F", "8h", 0, 0.2222, 0], ["F", "16n", 0.1889, 0, 0.1289]], "relaxed_in": "r²SCAN", "before_relaxation": {"source": "a calculated one from the Alexandria database", "space_group": "Fmmm", "cell": {"a": 7.83, "b": 9.086, "c": 11.301}, "sites": [["Sc", "4a", 0, 0, 0], ["In", "4b", 0, 0, 0.5], ["In", "8f", 0.25, 0.25, 0.25], ["F", "8h", 0, 0.2227, 0], ["F", "16n", 0.1869, 0, 0.1274]]}}, "notes_on_the_results": {"notes": ["Through its 6 F, Sc shares edges with 2 In, and corners with 10 In. Through its 6 F, In1 shares edges with 2 Sc, and corners with 2 Sc and 8 In (In–F–In 96°). Through its 4 F, In2 shares edges with 2 In, and corners with 4 Sc and 4 In (In–F–In 96°).", "No moments survive from a start with parallel spins.", "The band gap is indirect, from a point near k = (0.39, 0.3, 0) to a point near k = (0, 0.33, 1). The least direct gap lies at the zone-boundary point k = (0, 0, 1). Here k is in the reciprocal axes of the conventional cell."]}, "run_times": {"relaxation_and_ground_state": ["The learned potential PET-MAD, first guess at the structure, which DFT may not use (10 atoms): 11 s on 4 vCPUs (Intel Xeon).", "r²SCAN single point (10 atoms, 4×4×4 k-mesh, spin-polarised): 10 s on 4 vCPUs (AMD EPYC).", "r²SCAN relaxation (10 atoms, 4×4×4 k-mesh, 7 steps): 12 s on 4 vCPUs (AMD EPYC).", "r²SCAN relaxation (10 atoms, 192 k-points, 2 steps): 6 s on 16 vCPUs (AMD EPYC).", "r²SCAN single point with band energies, 3 runs (10 atoms, 4×4×4 k-mesh): from 8 s (bands at 17 k-points) to 11 s (bands at 68 k-points) on 4 vCPUs (AMD EPYC), summing to 28 s.", "Together these used 5.7 vCPU-minutes."]}}